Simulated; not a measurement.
{"title": "Infrared bands before and after a step. First ligand exchange, on α-cristobalite SiO₂(101) with 4.9 single silanols per nm²: SiMe₂(NMe₂)₂ binds at O–H and loses Me as CH₄", "sort": "first ligand exchange", "process": "Steps of this sort occur in an inhibitor's adsorption for area-selective deposition. These molecules and this surface are one of many combinations that were calculated for comparison, and need not be a working process.", "equation": "O–H* + SiMe₂(NMe₂)₂ → O–SiMe(NMe₂)₂* + CH₄", "notation": "A star marks what is bound to the surface. Me is methyl and NMe₂ is dimethylamido.", "surface": "α-cristobalite SiO₂(101) with 4.9 single silanols per nm²", "molecules": ["SiMe₂(NMe₂)₂, bis(dimethylamino)dimethylsilane", "CH₄, methane"], "series": [{"series": "on several surfaces: SiMe₂(NMe₂)₂ binds at X–H and loses Me as CH₄", "what_changes": "the surface", "here": "α-cristobalite SiO₂(101) with 4.9 single silanols per nm²"}, {"series": "on α-cristobalite SiO₂(101) with 4.9 single silanols per nm²: Si(NMe₂)₂L₂ binds at O–H and loses L as HL", "what_changes": "the ligand L", "here": "Me"}, {"series": "on α-cristobalite SiO₂(101) with 4.9 single silanols per nm²: a precursor of Si binds at O–H and loses Me as CH₄", "what_changes": "the rest of the precursor", "here": "SiMe₂(NMe₂)₂"}, {"series": "on α-cristobalite SiO₂(101) with 4.9 single silanols per nm²: SiMe₂(NMe₂)₂ binds at O–H and loses L as HL", "what_changes": "which ligand L reacts", "here": "Me"}], "method": {"structures": "The slab was cut from the bulk crystal, with two sheets of tetrahedra. Its lowest layers are held at the bulk's places, and their cut bonds are capped with H. Its top was annealed with the learned potential PET-MAD-S 1.6, and r²SCAN+rVV10 then chose among several forms. The cell has r²SCAN+rVV10's own lattice constants. A learned potential (or in a few steps a rule) proposed the step's product, and r²SCAN+rVV10 in our DFT code relaxed it and the surface before the step. Lower forms may exist. The periodic cell is 12.86 by 12.86 Å at 99°, with about 10 Å of vacuum along z. For this record each method relaxed all but the 40 held atoms again, in that same cell, by our quasi-Newton optimiser on VASP's forces, to 0.015 eV/Å unless a doubt says otherwise.", "dft": "Plane-wave PAW DFT in VASP 6.6.1, with a cutoff of 520 eV, the Γ point alone, Gaussian smearing of 0.01 eV, a dipole correction, and no spin unless a note says so. A value is r²SCAN+rVV10's unless it names another method.", "vibrations": "Each method's force constants are from central differences of its forces, at ±0.03 Å, or ±0.015 Å for an H on C, N, O, F or another H. Only the atoms whose positions are listed move: the added and the reacting groups, some other groups whose bond to H the step stretches, shortens or turns, and some of the atoms that hold them. The others are held in place, and atoms that a translation of the slab relates share their constants.", "bands": "A band gathers nearby modes with one assignment, and gives their summed intensity and their mean wavenumber, weighted by the intensities of r²SCAN+rVV10's modes. Another method's modes, and those with every moving H replaced by D, are matched by overlap, and left out where that is poor. Modes under 300 cm⁻¹ aren't given, nor the slab's own, nor most that are dark because like groups move out of phase. A band's coupling is the kinetic energy that the held neighbours would have as free masses, as a share of its own. It's stated from 4%, where the band is less sure, and the band is left out from 8%, or from 30% for a ligand's own motion. Some that are given still lie among the slab's own phonons, and would mix with them.", "assignments": "Our code makes the assignments, by each bond's share of the potential energy and the bends' kinetic energies. Shares are rough for bends, and for bonds in a ring or a bridge, so a name with a share under half is unsure too. “On” lists a group's bonded neighbours, and a dash says nothing of a bond's order. Symmetric and antisymmetric compare a bridge's bonds to like atoms, and otherwise the like bonds of the atom that is named first. A skeletal bend changes the directions of the named atom's bonds to heavy atoms. Its share is scaled down above 1100 cm⁻¹, where such motion is mostly recoil. A group is called hydrogen-bonded if its H points towards a C, N, O or F within 2.2 Å, and weakly so within 2.6 Å. Those limits are 2.3 and 2.9 Å for a heavier chalcogen or halogen, and 1.8 and 2.05 Å for a hydride. A force constant is the Cartesian one between the bond's two atoms, along the bond, and not a valence one.", "intensities": "An intensity is the usual double-harmonic one, per mole of cells, for only the named directions of the field. The normal one is from the slope of the whole cell's dipole, so it includes the slab's screening, and is that for a field in the vacuum. That slope is found from the forces in fields of ±0.1 V/Å in PBEsol, and otherwise from the displacements. The in-plane one sums both directions, from PBEsol's Born charges by perturbation theory, with no dipole correction. These are rough on so few k-points, and what their sum misses zero by is taken off the slab's own heavy atoms. ", "anharmonicity": "“With anharmonicity” is an estimate for stretches of H, which takes each bond as a Morse oscillator whose exponent is from DFT's forces at ±0.06 Å, with one exponent for all of a carbon's H. It's rough for hydrogen-bonded groups."}, "known_errors": ["Against 27 measured bands of groups on oxides and nitrides, mostly as powders or films, r²SCAN+rVV10's wavenumbers (with anharmonicity for stretches of H, and otherwise harmonic) are a median 1.5% off, or 27 cm⁻¹, with 11 too high. 25 are within 6%, and the worst is 9% off. Of 24 differences of 20 cm⁻¹ or more between like bands, 19 have the right sign, and their median error is 60%. 2 more measured bands couldn't be matched with a calculated one. 1 hadn't finished, and couldn't turn the verdict. That missed our marks, which were a median of 2.5%, nine in ten within 6%, four signs in five, and differences to 50%.", "Intensities weren't checked on surfaces. In 21 measured bands of 8 small gases, r²SCAN+rVV10's are a median 18% off, and lie between 0.7 and 1.6 times the measured ones, which are themselves unsure by 10 to 20%.", "On 10 structures, letting one more shell of atoms move moved the bands above 1200 cm⁻¹ by a median of under 0.1% (at most 0.9%), and moved or split the lower ones by a median 0.7% (at most 7.4%). The former's intensities of over 10 km/mol changed by a median of under 1% (at most 87%).", "On 10 structures, a cutoff of 800 eV with finer grids (or on a metal a finer k-mesh and semicore shells) moved the bands above 1200 cm⁻¹ by a median 0.4% (at most 0.9%), and moved or split the lower ones by a median 0.2% (at most 2.1%). The former's intensities of over 10 km/mol changed by a median 3% (at most 25%).", "Wavenumbers are unscaled, and are for this one structure at rest, with its periodic images moving in phase. Overtones, Fermi resonances, line widths, temperature, other conformers and sites, and coupling to groups that are held are all left out."], "before_the_step": {"moving_atoms": "Si₄H₄O₄", "modes_given": "12 of 36", "bands": [{"assignment": "O–H stretch of weakly hydrogen-bonded OH on Si", "at": "O105 O106", "modes": 2, "harmonic_per_cm": {"r²SCAN+rVV10": 3773, "rev-vdW-DF2": 3622, "PBEsol": 3589}, "with_anharmonicity_per_cm": 3582, "harmonic_with_D_per_cm": 2748, "bond_Å": {"r²SCAN+rVV10": 0.964, "rev-vdW-DF2": 0.976, "PBEsol": 0.979}, "force_constant_eV_per_Å2": 48.9, "hydrogen_bond": "2.55 Å from H to O"}, {"assignment": "O–H stretch of weakly hydrogen-bonded OH on Si", "at": "O97 O98", "modes": 2, "harmonic_per_cm": {"r²SCAN+rVV10": 3697, "rev-vdW-DF2": 3539, "PBEsol": 3492}, "with_anharmonicity_per_cm": 3499, "harmonic_with_D_per_cm": 2693, "bond_Å": {"r²SCAN+rVV10": 0.968, "rev-vdW-DF2": 0.981, "PBEsol": 0.985}, "force_constant_eV_per_Å2": 47.1, "hydrogen_bond": "2.30 Å from H to O"}, {"assignment": "bend of OH on Si", "at": "O97 O98", "share_percent": 62, "mixed_with": "Si–O stretch of OH on Si (20%); motion of the slab's own bonds (17%)", "modes": 2, "harmonic_per_cm": {"r²SCAN+rVV10": 982, "rev-vdW-DF2": 976, "PBEsol": 991}}, {"assignment": "Si–O stretch of OH on Si", "at": "O97 O98 O105 O106", "share_percent": 55, "mixed_with": "bend of OH on Si (26%); motion of the slab's own bonds (19%)", "modes": 6, "harmonic_per_cm": {"r²SCAN+rVV10": 916, "rev-vdW-DF2": 895, "PBEsol": 906}, "range_per_cm": [890, 957], "by_field_per_cm": {"normal": 924, "in_plane": 911}, "harmonic_with_D_per_cm": 879, "bond_Å": {"r²SCAN+rVV10": 1.63, "rev-vdW-DF2": 1.645, "PBEsol": 1.641}, "force_constant_eV_per_Å2": 26.3}], "strongest_left_out_for_their_coupling": ["torsion of OH on Si"], "agreement": "rev-vdW-DF2's wavenumbers lie a mean 2.8% below r²SCAN+rVV10's, and it agrees on the order of 2 of 2 pairs of bands 20 to 200 cm⁻¹ apart. PBEsol's wavenumbers lie a mean 2.6% below r²SCAN+rVV10's, and it agrees on the order of 2 of 2 pairs of bands 20 to 200 cm⁻¹ apart.", "positions_Å": "Si73 4.94 7.49 11.13; Si74 1.21 10.66 11.13; Si81 4.99 12.28 11.49; Si82 1.27 15.45 11.49; O97 5.18 8.17 12.60; O98 1.45 11.35 12.60; H101 6.09 8.13 12.93; H102 2.36 11.31 12.93; O105 4.64 11.54 12.91; O106 0.92 14.72 12.91; H109 5.03 10.68 13.07; H110 1.30 13.85 13.07"}, "after_the_step": {"moving_atoms": "Si₅C₅H₁₈N₂O₄", "modes_given": "57 of 102", "bands": [{"assignment": "O–H stretch of weakly hydrogen-bonded OH on Si", "at": "O97", "modes": 1, "harmonic_per_cm": {"r²SCAN+rVV10": 3733, "rev-vdW-DF2": 3581, "PBEsol": 3572}, "with_anharmonicity_per_cm": 3538, "harmonic_with_D_per_cm": 2719, "bond_Å": {"r²SCAN+rVV10": 0.966, "rev-vdW-DF2": 0.978, "PBEsol": 0.98}, "force_constant_eV_per_Å2": 48.0, "hydrogen_bond": "2.38 Å from H to O"}, {"assignment": "O–H stretch of hydrogen-bonded OH on Si", "at": "O106", "modes": 1, "harmonic_per_cm": {"r²SCAN+rVV10": 3590, "rev-vdW-DF2": 3415, "PBEsol": 3324}, "with_anharmonicity_per_cm": 3377, "harmonic_with_D_per_cm": 2616, "normal_intensity_km_per_mol": {"r²SCAN+rVV10": 1.1, "rev-vdW-DF2": 0.6, "PBEsol": 0.5}, "bond_Å": {"r²SCAN+rVV10": 0.974, "rev-vdW-DF2": 0.987, "PBEsol": 0.993}, "force_constant_eV_per_Å2": 44.8, "hydrogen_bond": "2.11 Å from H to O"}, {"assignment": "antisymmetric C–H stretch of CH₃ on Si", "at": "C114", "modes": 2, "harmonic_per_cm": {"r²SCAN+rVV10": 3097, "rev-vdW-DF2": 3010, "PBEsol": 3035}, "range_per_cm": [3090, 3099], "with_anharmonicity_per_cm": 2971, "harmonic_with_D_per_cm": 2291, "normal_intensity_km_per_mol": {"r²SCAN+rVV10": 5.7, "rev-vdW-DF2": 4.8, "PBEsol": 2.0}, "in_plane_intensity_km_per_mol": {"PBEsol": 2.8}, "bond_Å": {"r²SCAN+rVV10": 1.095, "rev-vdW-DF2": 1.103, "PBEsol": 1.104}, "force_constant_eV_per_Å2": 30.0}, {"assignment": "antisymmetric C–H stretch of CH₃ on N", "at": "C122 C124 C131 C133", "modes": 6, "harmonic_per_cm": {"r²SCAN+rVV10": 3064, "rev-vdW-DF2": 2979, "PBEsol": 2995}, "range_per_cm": [3037, 3120], "by_field_per_cm": {"normal": 3058, "in_plane": 3065}, "with_anharmonicity_per_cm": 2931, "harmonic_with_D_per_cm": 2269, "normal_intensity_km_per_mol": {"r²SCAN+rVV10": 31, "rev-vdW-DF2": 26, "PBEsol": 19}, "in_plane_intensity_km_per_mol": {"PBEsol": 90}, "bond_Å": {"r²SCAN+rVV10": 1.093, "rev-vdW-DF2": 1.102, "PBEsol": 1.104}, "force_constant_eV_per_Å2": 29.7}, {"assignment": "symmetric C–H stretch of CH₃ on Si", "at": "C114", "modes": 1, "harmonic_per_cm": {"r²SCAN+rVV10": 3011, "rev-vdW-DF2": 2931, "PBEsol": 2946}, "with_anharmonicity_per_cm": 2884, "harmonic_with_D_per_cm": 2164, "normal_intensity_km_per_mol": {"r²SCAN+rVV10": 1.2, "rev-vdW-DF2": 1.0, "PBEsol": 1.5}, "in_plane_intensity_km_per_mol": {"PBEsol": 1.0}, "bond_Å": {"r²SCAN+rVV10": 1.095, "rev-vdW-DF2": 1.103, "PBEsol": 1.104}, "force_constant_eV_per_Å2": 30.0}, {"assignment": "antisymmetric C–H stretch of CH₃ on N", "at": "C131 C133", "modes": 2, "harmonic_per_cm": {"r²SCAN+rVV10": 2997, "rev-vdW-DF2": 2909, "PBEsol": 2921}, "range_per_cm": [2993, 3010], "with_anharmonicity_per_cm": 2870, "harmonic_with_D_per_cm": 2219, "normal_intensity_km_per_mol": {"r²SCAN+rVV10": 1.1, "rev-vdW-DF2": 4.9, "PBEsol": 1.2}, "in_plane_intensity_km_per_mol": {"PBEsol": 100}, "bond_Å": {"r²SCAN+rVV10": 1.099, "rev-vdW-DF2": 1.108, "PBEsol": 1.11}, "force_constant_eV_per_Å2": 28.0}, {"assignment": "symmetric C–H stretch of CH₃ on N", "at": "C122 C124 C131 C133", "modes": 4, "harmonic_per_cm": {"r²SCAN+rVV10": 2960, "rev-vdW-DF2": 2876, "PBEsol": 2890}, "range_per_cm": [2948, 2981], "by_field_per_cm": {"normal": 2956, "in_plane": 2963}, "with_anharmonicity_per_cm": 2831, "harmonic_with_D_per_cm": 2129, "normal_intensity_km_per_mol": {"r²SCAN+rVV10": 98, "rev-vdW-DF2": 98, "PBEsol": 100}, "in_plane_intensity_km_per_mol": {"PBEsol": 150}, "bond_Å": {"r²SCAN+rVV10": 1.099, "rev-vdW-DF2": 1.108, "PBEsol": 1.109}, "force_constant_eV_per_Å2": 28.1}, {"assignment": "O–H stretch of hydrogen-bonded OH on Si", "at": "O98", "modes": 1, "harmonic_per_cm": {"r²SCAN+rVV10": 2673, "rev-vdW-DF2": 2523, "PBEsol": 2208}, "harmonic_with_D_per_cm": 1965, "bond_Å": {"r²SCAN+rVV10": 1.019, "rev-vdW-DF2": 1.035, "PBEsol": 1.06}, "force_constant_eV_per_Å2": 26.3, "hydrogen_bond": "1.65 Å from H to N"}, {"assignment": "antisymmetric deformation of CH₃ on N", "at": "C122 C124 C131 C133", "mixed_with": "umbrella of CH₃ on N (8%)", "modes": 8, "harmonic_per_cm": {"r²SCAN+rVV10": 1494, "rev-vdW-DF2": 1449, "PBEsol": 1427}, "range_per_cm": [1459, 1522], "by_field_per_cm": {"normal": 1498, "in_plane": 1493}, "harmonic_with_D_per_cm": 1072, "normal_intensity_km_per_mol": {"r²SCAN+rVV10": 21, "rev-vdW-DF2": 19, "PBEsol": 26}, "in_plane_intensity_km_per_mol": {"PBEsol": 95}}, {"assignment": "umbrella of CH₃ on N", "at": "C122 C124 C131 C133", "modes": 4, "harmonic_per_cm": {"r²SCAN+rVV10": 1454, "rev-vdW-DF2": 1413, "PBEsol": 1388}, "range_per_cm": [1433, 1468], "harmonic_with_D_per_cm": 1087, "normal_intensity_km_per_mol": {"r²SCAN+rVV10": 2.4, "rev-vdW-DF2": 3.1, "PBEsol": 3.8}, "in_plane_intensity_km_per_mol": {"PBEsol": 11}}, {"assignment": "antisymmetric deformation of CH₃ on Si", "at": "C114", "modes": 2, "harmonic_per_cm": {"r²SCAN+rVV10": 1445, "rev-vdW-DF2": 1404, "PBEsol": 1380}, "harmonic_with_D_per_cm": 1041, "normal_intensity_km_per_mol": {"r²SCAN+rVV10": 2.9, "rev-vdW-DF2": 2.6, "PBEsol": 4.3}, "in_plane_intensity_km_per_mol": {"PBEsol": 2.8}}, {"assignment": "rock of CH₃ on N", "at": "C131 C133", "share_percent": 48, "mixed_with": "antisymmetric deformation of CH₃ on N (21%); Si–N stretch of N on two C and Si (15%)", "modes": 1, "harmonic_per_cm": {"r²SCAN+rVV10": 1326, "rev-vdW-DF2": 1286, "PBEsol": 1285}, "normal_intensity_km_per_mol": {"r²SCAN+rVV10": 15, "rev-vdW-DF2": 16, "PBEsol": 3.7}, "in_plane_intensity_km_per_mol": {"PBEsol": 81}}, {"assignment": "rock of CH₃ on N", "at": "C122 C124", "share_percent": 55, "mixed_with": "antisymmetric deformation of CH₃ on N (17%)", "modes": 1, "harmonic_per_cm": {"r²SCAN+rVV10": 1288, "rev-vdW-DF2": 1252, "PBEsol": 1236}, "normal_intensity_km_per_mol": {"r²SCAN+rVV10": 0.9, "rev-vdW-DF2": 0.4, "PBEsol": 0.4}, "in_plane_intensity_km_per_mol": {"PBEsol": 49}}, {"assignment": "umbrella of CH₃ on Si", "at": "C114", "modes": 1, "harmonic_per_cm": {"r²SCAN+rVV10": 1279, "rev-vdW-DF2": 1245, "PBEsol": 1223}, "harmonic_with_D_per_cm": 1016, "normal_intensity_km_per_mol": {"r²SCAN+rVV10": 5.9, "rev-vdW-DF2": 6.8, "PBEsol": 7.1}, "in_plane_intensity_km_per_mol": {"PBEsol": 40}}, {"assignment": "bend of OH on Si", "at": "O98", "share_percent": 76, "modes": 1, "harmonic_per_cm": {"r²SCAN+rVV10": 1229, "rev-vdW-DF2": 1219, "PBEsol": 1280}, "harmonic_with_D_per_cm": 888}, {"assignment": "antisymmetric N–C stretch of CH₃ on N", "at": "C131 C133", "modes": 1, "harmonic_per_cm": {"r²SCAN+rVV10": 1206, "rev-vdW-DF2": 1179, "PBEsol": 1211}, "harmonic_with_D_per_cm": 1200, "normal_intensity_km_per_mol": {"r²SCAN+rVV10": 11, "rev-vdW-DF2": 15, "PBEsol": 15}, "in_plane_intensity_km_per_mol": {"PBEsol": 41}, "bond_Å": {"r²SCAN+rVV10": 1.449, "rev-vdW-DF2": 1.453, "PBEsol": 1.444}, "force_constant_eV_per_Å2": 21.5}, {"assignment": "rock of CH₃ on N", "at": "C122 C124 C131 C133", "modes": 2, "harmonic_per_cm": {"r²SCAN+rVV10": 1174, "rev-vdW-DF2": 1141, "PBEsol": 1134}, "range_per_cm": [1165, 1175], "harmonic_with_D_per_cm": 941}, {"assignment": "antisymmetric N–C stretch of CH₃ on N", "at": "C122 C124", "share_percent": 50, "mixed_with": "rock of CH₃ on N (27%)", "modes": 1, "harmonic_per_cm": {"r²SCAN+rVV10": 1158, "rev-vdW-DF2": 1127, "PBEsol": 1147}, "bond_Å": {"r²SCAN+rVV10": 1.467, "rev-vdW-DF2": 1.472, "PBEsol": 1.465}, "force_constant_eV_per_Å2": 19.0}, {"assignment": "antisymmetric Si–O stretch of O on two Si", "at": "O105", "share_percent": 73, "modes": 1, "harmonic_per_cm": {"r²SCAN+rVV10": 1125, "rev-vdW-DF2": 1086, "PBEsol": 1093}, "bond_Å": {"r²SCAN+rVV10": 1.617, "rev-vdW-DF2": 1.63, "PBEsol": 1.627}, "force_constant_eV_per_Å2": 26.4}, {"assignment": "rock of CH₃ on N", "at": "C122 C124 C131 C133", "share_percent": 72, "mixed_with": "antisymmetric N–C stretch of CH₃ on N (13%)", "modes": 4, "harmonic_per_cm": {"r²SCAN+rVV10": 1107, "rev-vdW-DF2": 1072, "PBEsol": 1062}, "range_per_cm": [1076, 1117], "harmonic_with_D_per_cm": 843}, {"assignment": "bend of OH on Si", "at": "O106", "modes": 1, "harmonic_per_cm": {"r²SCAN+rVV10": 1030, "rev-vdW-DF2": 1030, "PBEsol": 1049}, "harmonic_with_D_per_cm": 788}, {"assignment": "symmetric N–C stretch of CH₃ on N", "at": "C131 C133", "share_percent": 41, "mixed_with": "rock of CH₃ on N (27%); Si–N stretch of N on two C and Si (16%)", "modes": 1, "harmonic_per_cm": {"r²SCAN+rVV10": 1020, "rev-vdW-DF2": 998, "PBEsol": 997}, "harmonic_with_D_per_cm": 856, "bond_Å": {"r²SCAN+rVV10": 1.45, "rev-vdW-DF2": 1.455, "PBEsol": 1.446}, "force_constant_eV_per_Å2": 21.3}, {"assignment": "torsion of OH on Si", "at": "O98", "share_percent": 44, "mixed_with": "symmetric N–C stretch of CH₃ on N (19%); rock of CH₃ on N (19%)", "modes": 1, "harmonic_per_cm": {"r²SCAN+rVV10": 1007, "rev-vdW-DF2": 986}, "normal_intensity_km_per_mol": {"r²SCAN+rVV10": 0.0, "rev-vdW-DF2": 33}}, {"assignment": "Si–O stretch of OH on Si", "at": "O97 O98", "share_percent": 69, "mixed_with": "motion of the slab's own bonds (17%)", "modes": 2, "harmonic_per_cm": {"r²SCAN+rVV10": 964, "rev-vdW-DF2": 942, "PBEsol": 953}, "range_per_cm": [959, 968], "harmonic_with_D_per_cm": 945, "bond_Å": {"r²SCAN+rVV10": 1.62, "rev-vdW-DF2": 1.633, "PBEsol": 1.628}, "force_constant_eV_per_Å2": 27.0}, {"assignment": "symmetric N–C stretch of CH₃ on N", "at": "C122 C124", "share_percent": 41, "mixed_with": "torsion of OH on Si (21%); Si–O stretch of OH on Si (16%)", "modes": 1, "harmonic_per_cm": {"r²SCAN+rVV10": 950, "rev-vdW-DF2": 923, "PBEsol": 945}, "bond_Å": {"r²SCAN+rVV10": 1.467, "rev-vdW-DF2": 1.473, "PBEsol": 1.466}, "force_constant_eV_per_Å2": 19.0}, {"assignment": "Si–O stretch of OH on Si", "at": "O106", "modes": 1, "harmonic_per_cm": {"r²SCAN+rVV10": 910, "rev-vdW-DF2": 874, "PBEsol": 894}, "harmonic_with_D_per_cm": 911, "bond_Å": {"r²SCAN+rVV10": 1.632, "rev-vdW-DF2": 1.646, "PBEsol": 1.642}, "force_constant_eV_per_Å2": 25.6}, {"assignment": "bend of OH on Si", "at": "O97", "share_percent": 53, "mixed_with": "Si–O stretch of OH on Si (31%)", "modes": 1, "harmonic_per_cm": {"r²SCAN+rVV10": 889, "rev-vdW-DF2": 882, "PBEsol": 887}}, {"assignment": "rock of CH₃ on Si", "at": "C114", "share_percent": 54, "modes": 2, "harmonic_per_cm": {"r²SCAN+rVV10": 809, "rev-vdW-DF2": 793, "PBEsol": 785}, "range_per_cm": [808, 818]}, {"assignment": "Si–C stretch of CH₃ on Si", "at": "C114", "share_percent": 52, "mixed_with": "skeletal bend at Si on C, two N and O (19%)", "modes": 1, "harmonic_per_cm": {"r²SCAN+rVV10": 768, "rev-vdW-DF2": 747, "PBEsol": 750}, "normal_intensity_km_per_mol": {"r²SCAN+rVV10": 1.7, "rev-vdW-DF2": 1.0, "PBEsol": 3.2}, "bond_Å": {"r²SCAN+rVV10": 1.854, "rev-vdW-DF2": 1.865, "PBEsol": 1.858}, "force_constant_eV_per_Å2": 15.5}, {"assignment": "symmetric Si–N stretch of N on two C and Si", "at": "N123 N132", "share_percent": 37, "mixed_with": "Si–C stretch of CH₃ on Si (18%); symmetric N–C stretch of CH₃ on N (18%)", "coupling_percent": 5, "modes": 1, "harmonic_per_cm": {"r²SCAN+rVV10": 577, "rev-vdW-DF2": 555, "PBEsol": 555}, "harmonic_with_D_per_cm": 521, "normal_intensity_km_per_mol": {"r²SCAN+rVV10": 0.1, "rev-vdW-DF2": 0.0, "PBEsol": 0.3}, "bond_Å": {"r²SCAN+rVV10": 1.737, "rev-vdW-DF2": 1.752, "PBEsol": 1.754}, "force_constant_eV_per_Å2": 18.8}], "strongest_left_out_for_their_coupling": ["antisymmetric Si–N stretch of N on two C and Si", "torsion of OH on Si", "skeletal bend at Si on C, two N and O", "skeletal bend at N on two C and Si", "symmetric Si–O stretch of O on two Si"], "agreement": "rev-vdW-DF2's wavenumbers lie a mean 2.8% below r²SCAN+rVV10's, and it agrees on the order of 100 of 101 pairs of bands 20 to 200 cm⁻¹ apart. PBEsol's wavenumbers lie a mean 2.9% below r²SCAN+rVV10's, and it agrees on the order of 88 of 90 pairs of bands 20 to 200 cm⁻¹ apart."}, "difference_spectrum": {"about": "r²SCAN+rVV10's harmonic spectrum of the moving groups alone, after the step less before, for a field along the normal, with Gaussian lines 20 cm⁻¹ wide at half height. These are its largest peaks above 1050 cm⁻¹ that come from the bands given, each as the km/mol of one line of the same height. A band that only shifts makes a loss beside a gain, though one of the two can be too low or too weak to be listed. Gases aren't included. Nor are any groups that were held, whose intensities can change by as much or more, as an adsorbate screens or turns them.", "peaks": [{"per_cm": 3733, "mostly": "O–H stretch of weakly hydrogen-bonded OH on Si"}, {"per_cm": 3697, "mostly": "O–H stretch of weakly hydrogen-bonded OH on Si"}, {"per_cm": 3106, "mostly": "antisymmetric C–H stretch of CH₃ on N"}, {"per_cm": 3037, "gain": 21, "mostly": "antisymmetric C–H stretch of CH₃ on N"}, {"per_cm": 2974, "gain": 23, "mostly": "symmetric C–H stretch of CH₃ on N"}, {"per_cm": 2949, "mostly": "symmetric C–H stretch of CH₃ on N"}, {"per_cm": 2673, "mostly": "O–H stretch of hydrogen-bonded OH on Si"}, {"per_cm": 1493, "gain": 14, "mostly": "antisymmetric deformation of CH₃ on N"}, {"per_cm": 1326, "gain": 15, "mostly": "rock of CH₃ on N"}, {"per_cm": 1229, "mostly": "bend of OH on Si"}, {"per_cm": 1172, "mostly": "rock of CH₃ on N"}, {"per_cm": 1124, "mostly": "antisymmetric Si–O stretch of O on two Si"}], "held_groups": "By PBEsol's forces in fields of ±0.1 V/Å, and with each bond as a local mode, the held bonds' stretches' summed normal intensity goes from 24 to 18 km/mol for 4 O–H."}, "run_times": ["r²SCAN+rVV10 relaxation in VASP, after a rough warm-up in PBEsol, 2 runs (112 to 134 atoms): 509 to 2,119 s each on 32 vCPUs (AMD EPYC).", "r²SCAN+rVV10 force constants and dipole derivatives by finite differences in VASP, after a rough warm-up in PBEsol, 16 runs (112 to 134 atoms): 931 to 7,199 s each on 32 vCPUs (AMD EPYC, Intel Xeon).", "rev-vdW-DF2 relaxation in VASP, after a rough warm-up in PBEsol, 2 runs (112 to 134 atoms): 1,349 to 3,346 s each on 16 vCPUs (AMD EPYC).", "rev-vdW-DF2 force constants and dipole derivatives by finite differences in VASP, after a rough warm-up in PBEsol, 11 runs (112 to 134 atoms): 891 to 9,362 s each on 16 vCPUs (AMD EPYC).", "PBEsol relaxation in VASP, after a rough warm-up in PBEsol, 2 runs (112 to 134 atoms): 649 to 3,111 s each on 16 vCPUs (AMD EPYC).", "PBEsol force constants and dipole derivatives by finite differences in VASP, after a rough warm-up in PBEsol, 11 runs (112 to 134 atoms): 567 to 3,335 s each on 16 vCPUs (AMD EPYC).", "PBEsol Born charges by perturbation theory in VASP, after a rough warm-up in PBEsol, 2 runs (112 to 134 atoms): 2,656 to 3,737 s each on 16 vCPUs (AMD EPYC, Intel Xeon).", "PBEsol forces in two fields along the normal in VASP, after a rough warm-up in PBEsol, 2 runs (112 to 134 atoms): 276 to 521 s each on 16 vCPUs (AMD EPYC, Intel Xeon)."]}